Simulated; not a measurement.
{"formula": "C8H14Br2N2O2", "space_group": "P2_1/c", "property": "band gap", "method": {"name": "HSE06, without phonons or spin–orbit coupling, but for the values that name the coupling", "program": "dft", "known_error": "In our tests on crystals of molecules or rare-gas atoms, HSE06's gap was 2 to 4.6 eV narrower than our G₀W₀'s and 3.8 narrower than one measured band gap, though 0.3 above one edge of absorption."}, "notes": ["HSE06's band edges were sought on its k-mesh, at points where the ground state's bands lie at or near their edges, and where its own levels pointed to a narrower gap. So a place that symmetry doesn't fix is usually taken from those bands, and is only rough.", "Coordinates of k are in the reciprocal axes of the conventional cell."], "values": {"band_gap_eV": 5.57, "gap_type": "indirect", "valence_top_at": "zone-boundary point k = (0.5, 0, 0)", "conduction_bottom_at": "near k = (0.5, 0.33, 0)", "least_direct_gap_eV": 5.61, "least_direct_gap_at": "near k = (0.5, 0.25, 0)", "band_gap_with_spin_orbit_eV": 5.57}, "structure": {"cell": {"a": 8.597, "b": 7.414, "c": 9.094, "beta": 107.98}, "sites": [["C", "4e", 0.0103, 0.0669, 0.0659], ["C", "4e", 0.0259, 0.761, 0.4898], ["C", "4e", 0.3168, 0.6834, 0.037], ["C", "4e", 0.4798, 0.656, 0.1588], ["H", "4e", 0.0077, 0.6484, 0.8913], ["H", "4e", 0.0571, 0.197, 0.4465], ["H", "4e", 0.0709, 0.5298, 0.3665], ["H", "4e", 0.1351, 0.0618, 0.1456], ["H", "4e", 0.2174, 0.7585, 0.7068], ["H", "4e", 0.4784, 0.6868, 0.2752], ["H", "4e", 0.475, 0.0201, 0.3491], ["O", "4e", 0.3014, 0.668, 0.8976], ["N", "4e", 0.1922, 0.7158, 0.0915], ["Br", "4e", 0.3549, 0.1864, 0.8822]], "relaxed_in": "r²SCAN+rVV10", "starting_structure": "a measured one from the Crystallography Open Database"}, "ground_state": {"method": "r²SCAN+rVV10", "program": "dft", "energy_above_hull_meV_per_atom": 213, "band_gap_eV": 4.41, "magnetic_order": "none"}, "notes_on_the_results": {"notes": ["At their nearest, the two edges' k-points lie 0.28 Å⁻¹ apart.", "Spin–orbit coupling doesn't change the gap in r²SCAN on this structure, and so is taken not to change HSE06's.", "The remaining notes are on the crystal's structure and ground state.", "Its volume ends 7% smaller than in the measured structure from which it began. The calculation leaves out thermal and zero-point expansion."]}, "run_times": {"this_property": ["HSE06 single point with band energies (56 atoms, 12 k-points, bands at 9 k-points): 32 s on 16 vCPUs (AMD EPYC).", "r²SCAN single point, 2 runs (56 atoms): 8 s (3×3×3 k-mesh) and 15 s (72 k-points) on 16 vCPUs.", "r²SCAN single point with band energies, 3 runs (56 atoms, 3×3×3 k-mesh): from 15 s (bands at 53 k-points) to 26 s (bands at 55 k-points) on 16 vCPUs, summing to 62 s.", "r²SCAN+SOC single point with band energies (56 atoms, 3×3×3 k-mesh, with a search for the band edges over many further k-points): 21 s on 16 vCPUs (AMD EPYC).", "Together these used 37 vCPU-minutes.", "Of these, the runs added for a study of the band edges with spin–orbit coupling (methods run: r²SCAN, r²SCAN+SOC) used 28 vCPU-minutes.", "A calculation may also rest on runs that weren't added for it."]}}